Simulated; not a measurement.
{"property": "formation energy and charge levels of a defect in a 2D semiconductor or insulator", "host": "monolayer MoTe₂ (2H)", "formula": "MoTe2", "defect": "Cu on a site of Mo beside an adatom of H", "symbol": "Cu_Mo–H_ad", "series": ["Atoms on a site of Mo, beside an adatom of H, in monolayer MoTe₂, with what is put in changing", "Monolayers with Cu on the site of a cation beside H as an adatom, with the host changing"], "method": "Plane-wave PAW DFT in our DFT code, on a free-standing monolayer that repeats only in its plane, with no symmetry and no vibrations. r²SCAN+rVV10 made 118 rough relaxations in a cell of 36 sites at one k-point, from different sites, remade bonds, random moves and net spins, and from the lowest neutral shapes among 120 relaxations in a learned potential. The search had no starts from the learned potential PET-MAD. In 3,051 other cases its starts gave a neutral form over 0.1 eV (4% of a typical gap) below the other first starts' in 1.0%, and such a form of another defect in 2.4%. That test covered only neutral states. r²SCAN+rVV10 relaxed the lowest few at each charge in the main cell of 108 sites at Γ, and HSE06, which has no dispersion here, relaxed the lowest few of those, and each charge's shape at the next. r²SCAN+rVV10 also tried HSE06's lowest. rev-vdW-DF2 relaxed only r²SCAN+rVV10's lowest, or failing that HSE06's. Each of these three functionals has its own lattice, which is held. Forces were brought under 0.025 eV/Å. The charges from −2 to +2 were tried. The screened hybrid is a single point on HSE06's structure. It is r²SCAN with a share of exact exchange that follows the sheet's calculated screening, from 5% at short range to 100% at long range. Spin–orbit coupling is only in the values that name it, which are single points with any moment along the normal. Each listed charge's lowest state in the main cell was tested by our DFT code's search for lower electronic states. A charged cell is corrected to a lone defect by our own form of the dielectric-slab correction (after Komsa and others, Phys. Rev. X 4, 031044), with r²SCAN+rVV10's static polarisabilities and the far atoms' potentials.", "lab_check_and_known_error": "This kind missed its lab check for levels, sites and ionisation energies, and passed it for the type of doping. The levels were measured by tunnelling in Mo and W dichalcogenides on substrates, while these sheets are free, and are themselves uncertain by 0.1 to 0.35 eV. With spin–orbit shifts added, HSE06's one-electron levels missed 21 measured depths by 0.30 eV on average (14% of the gap, against a mark of 10%), mostly by being shallower, and ordered 87% of clearly different pairs rightly. Its charge transition levels missed 12 by 0.29 eV (15%), the screened hybrid's by 0.27 (14%), and both ordered only 55% rightly. HSE06 had the measured type of doping in 24 of 26 cases, and the site, shape or spin in 10 of 14, some of them measured on thicker crystals, and two hosts' ionisation energies missed by 3% on average. Before doubtful measurements were set aside those were 25 of 29, 10 of 15 and, for three hosts, 6%. No formation energy was checked against a measurement. In r²SCAN+rVV10, and mostly in Mo and W dichalcogenides, a cell about twice as large moved formation energies and levels by 0.02 eV on average (under 1% of the mean energy or gap), though a shallow carrier's can move by 0.2. In that functional VASP repeated 49 formation energies to 0.02 eV on average (0.7% of their mean size), and 99 levels to under 0.01 eV (0.3% of the gap). In 59 cases from across this kind, a search with three times the starts found an HSE06 state that was over 0.1 eV lower (4% of a typical gap) at 10 of 195 charges, by up to 0.85 eV, though at none in a Mo or W dichalcogenide.", "definitions": "A defect counts as named while its guests stay near their sites and no other atom leaves its own by most of a bond. Other defects of the same atoms, such as swaps, weren't searched in full. Charge transition levels are thermodynamic, between the lowest shapes and spins found at each charge, and include the weakly screened energy of charging a sheet in vacuum. Of the band gaps, only the screened hybrid's and G₀W₀'s have that energy too, so a level just beyond another method's edge (a negative depth) can be inside a free sheet's gap. The screened hybrid's depths can be a few tenths of an eV too large, as its gap is mostly wider than G₀W₀'s and lacks spin–orbit coupling. A substrate or a dielectric would narrow the gap, and make donors and acceptors shallower. A carrier spreads over the cell if its mean weight on the outer half of the atoms is over 60% of that on all. A charge that is only such a carrier isn't counted, and a method that doesn't hold a charge has no value for its levels. A defect that is positive at mid-gap acts as a donor, and one that is negative as an acceptor, while a neutral one may still be a deep trap. There two charges are given where a level lies within 0.1 eV, and a neutral defect's spread carrier counts as given up. The screening length is 2π times the in-plane polarisability. One-electron levels are Kohn–Sham eigenvalues above that method's valence band, aligned by the far atoms with no charge correction. They're among the ten bands on either side of the last filled one, less those that spread over the cell. Without spin or spin–orbit coupling each holds two electrons. HSE06's solid reservoirs have r²SCAN+rVV10's cells, which are scaled to its own minimum unless they hold layers, chains or molecules. In a limit that is rich in one of the host's elements, the monolayer sets the other's, and no further compound is considered. A method in which the monolayer is unstable against its elements has no such limits. Heights count from the bent sheet, and nearest atoms are in Å from the defect's middle, with z along the normal. Moments are Hirshfeld's. A small v is a vacancy.", "notes": ["Cu_Mo–H_ad(+2) has another spin within 0.05 eV in HSE06, so its spin is undecided.", "Cu_Mo–H_ad(+1) has another spin within 0.05 eV in HSE06, so its spin is undecided.", "Cu_Mo–H_ad(0) has another spin within 0.05 eV in HSE06, so its spin is undecided.", "Cu_Mo–H_ad(0) has opposed moments in HSE06, which favours them, so it may be a broken-symmetry stand-in for the true spin state. Its largest moment is 0.8 μB there, and 0.6 in r²SCAN+rVV10.", "Cu_Mo–H_ad(-1) has opposed moments in HSE06, which favours them, so it may be a broken-symmetry stand-in for the true spin state. Its largest moment is 0.8 μB there, and 0.6 in r²SCAN+rVV10.", "Cu_Mo–H_ad(-2) has another spin within 0.05 eV in HSE06, so its spin is undecided.", "Cu_Mo–H_ad(-2) has opposed moments in HSE06, which favours them, so it may be a broken-symmetry stand-in for the true spin state. Its largest moment is 0.8 μB there, and 0.6 in r²SCAN+rVV10.", "In the screened hybrid the charge -2 isn't listed as stable, since it's the lowest only at Fermi levels where the perfect sheet itself traps carriers, or within 0.05 eV of those."], "host_values": {"lattice_constants_Å": {"HSE06": [3.512], "r²SCAN+rVV10": [3.54], "rev-vdW-DF2": [3.538]}, "bonds_in_HSE06_Å": {"Mo–Te": [2.7]}, "band_gap_eV": {"HSE06": 1.57, "screened hybrid": 1.9, "r²SCAN+rVV10": 1.17, "rev-vdW-DF2": 1.11, "r²SCAN+rVV10 with spin–orbit coupling": 1.04, "G₀W₀ from r²SCAN, on HSE06's structure": 1.67}, "valence_band_from_the_vacuum_eV": {"HSE06": -5.22, "screened hybrid": -5.4, "r²SCAN+rVV10": -5.08, "rev-vdW-DF2": -5.08, "r²SCAN+rVV10 with spin–orbit coupling": -4.95}, "static_screening_length_in_r²SCAN+rVV10_Å": 67.6, "carriers_trapped_by_the_perfect_sheet": {"about": "In the same cells and methods, the sheet with no defect was searched for a pair of holes or of electrons that traps itself, from joined atoms and broken bonds, and in HSE06 for a single carrier, from a few distortions. A positive depth means that they are lower trapped than in the band, and a negative one that the state is metastable. No barrier to trapping was calculated, and none of this was checked against a measurement.", "states": [{"carriers": "an electron", "structure_in_HSE06": "No bond is made or broken. The largest moment is 0.78 μB, on Mo.", "transition": "(0/-1)", "below_the_conduction_band_eV": {"HSE06": -0.06, "screened hybrid": 0.02}}, {"carriers": "two electrons", "structure_in_HSE06": "No bond is made or broken. The largest moment is 0.80 μB, on Mo.", "transition": "(0/-2)", "below_the_conduction_band_eV": {"HSE06": -0.33, "screened hybrid": -0.24}}]}, "formation_energy_eV_per_formula_unit": {"HSE06": -1.0, "r²SCAN+rVV10": -0.66, "rev-vdW-DF2": -0.53}}, "formation_energy_when_neutral_eV": {"from fcc Cu, H₂ gas and bcc Mo": {"HSE06": 3.38, "r²SCAN+rVV10": 3.19, "rev-vdW-DF2": 3.09}, "on the two limits": "They are lower bounds, since a guest's own compounds with the host's elements may form first, which can raise them by several eV.", "Mo-rich, with Cu from fcc Cu and H from H₂ gas": {"HSE06": 3.38, "r²SCAN+rVV10": 3.19, "rev-vdW-DF2": 3.09}, "Te-rich, with Cu from fcc Cu and H from H₂ gas": {"HSE06": 2.38, "r²SCAN+rVV10": 2.53, "rev-vdW-DF2": 2.55}}, "energy_to_part_it_into_its_two_neutral_defects_eV": {"HSE06": 1.73, "r²SCAN+rVV10": 1.71, "rev-vdW-DF2": 1.83}, "charge_with_the_Fermi_level_at_mid_gap": {"HSE06": "0 or -1", "screened hybrid": "0 or -1", "r²SCAN+rVV10": "0", "rev-vdW-DF2": "0"}, "charges_stable_within_the_gap": {"HSE06": [1, 0, -1], "screened hybrid": [1, 0, -1]}, "charge_transition_levels": [{"transition": "(+2/+1)", "from_the_vacuum_eV": {"HSE06": -5.64, "screened hybrid": -5.57, "r²SCAN+rVV10": -5.6, "rev-vdW-DF2": -5.54, "r²SCAN+rVV10 with spin–orbit coupling": -5.56}, "above_the_valence_band_eV": {"HSE06": -0.42, "screened hybrid": -0.17, "r²SCAN+rVV10": -0.53, "rev-vdW-DF2": -0.46, "r²SCAN+rVV10 with spin–orbit coupling": -0.61}, "below_the_conduction_band_eV": {"HSE06": 1.99, "screened hybrid": 2.08, "r²SCAN+rVV10": 1.7, "rev-vdW-DF2": 1.57, "r²SCAN+rVV10 with spin–orbit coupling": 1.65}}, {"transition": "(+1/0)", "from_the_vacuum_eV": {"HSE06": -4.92, "screened hybrid": -4.86, "r²SCAN+rVV10": -4.97, "rev-vdW-DF2": -5.16, "r²SCAN+rVV10 with spin–orbit coupling": -4.95}, "above_the_valence_band_eV": {"HSE06": 0.29, "screened hybrid": 0.54, "r²SCAN+rVV10": 0.11, "rev-vdW-DF2": -0.08, "r²SCAN+rVV10 with spin–orbit coupling": 0.0}, "below_the_conduction_band_eV": {"HSE06": 1.28, "screened hybrid": 1.37, "r²SCAN+rVV10": 1.07, "rev-vdW-DF2": 1.19, "r²SCAN+rVV10 with spin–orbit coupling": 1.04}}, {"transition": "(0/-1)", "from_the_vacuum_eV": {"HSE06": -4.39, "screened hybrid": -4.36, "r²SCAN+rVV10": -4.34, "rev-vdW-DF2": -4.29, "r²SCAN+rVV10 with spin–orbit coupling": -4.32}, "above_the_valence_band_eV": {"HSE06": 0.82, "screened hybrid": 1.03, "r²SCAN+rVV10": 0.73, "rev-vdW-DF2": 0.79, "r²SCAN+rVV10 with spin–orbit coupling": 0.63}, "below_the_conduction_band_eV": {"HSE06": 0.75, "screened hybrid": 0.87, "r²SCAN+rVV10": 0.44, "rev-vdW-DF2": 0.32, "r²SCAN+rVV10 with spin–orbit coupling": 0.41}}, {"transition": "(-1/-2)", "from_the_vacuum_eV": {"HSE06": -3.58, "screened hybrid": -3.54, "r²SCAN+rVV10": -3.55, "rev-vdW-DF2": -3.55, "r²SCAN+rVV10 with spin–orbit coupling": -3.53}, "above_the_valence_band_eV": {"HSE06": 1.63, "screened hybrid": 1.86, "r²SCAN+rVV10": 1.53, "rev-vdW-DF2": 1.53, "r²SCAN+rVV10 with spin–orbit coupling": 1.41}, "below_the_conduction_band_eV": {"HSE06": -0.06, "screened hybrid": 0.05, "r²SCAN+rVV10": -0.35, "rev-vdW-DF2": -0.42, "r²SCAN+rVV10 with spin–orbit coupling": -0.38}, "notes_on_the_results": {"caution": ["In HSE06 and the screened hybrid the perfect sheet's own level for trapped electrons is deeper than this one or within 0.2 eV of it, so in this step the defect holds them little better, if at all."]}}], "agreement_of_the_methods": "HSE06, r²SCAN+rVV10 and rev-vdW-DF2 agree on the sign of the formation energy from the elements, and span 0.29 eV, or 9% of the largest. HSE06, screened hybrid, r²SCAN+rVV10 and rev-vdW-DF2 agree on its charge at mid-gap, though a level lies close to there. From the vacuum, the 4 functionals' (+2/+1) levels span 0.10 eV, or 6% of HSE06's gap. From the vacuum, the 4 functionals' (+1/0) levels span 0.30 eV, or 19% of HSE06's gap. From the vacuum, the 4 functionals' (0/-1) levels span 0.10 eV, or 6% of HSE06's gap. From the vacuum, the 4 functionals' (-1/-2) levels span 0.04 eV, or 3% of HSE06's gap.", "states": [{"charge": 2, "method": "HSE06", "net_spin_μB": 2, "structure": "One Cu lies 0.18 Å along the normal and 0.67 Å sideways from a site of Mo, with 5 Te at 2.54 (×4) and 2.80 Å and 2 Mo at 3.11 Å. From it, that site's other neighbours are 1 Te at 3.53 Å. One H lies 1.35 Å beyond the sheet's outer plane of atoms, leaning from its nearest atom, with 1 Te at 1.68 Å. The Cu and the H are 5.18 Å apart.", "largest_moments_μB": ["Mo 0.57", "Mo 0.57", "Mo 0.34", "Mo 0.34", "Mo 0.23", "Mo 0.23", "Mo 0.14"], "Bader_charges_e": ["Cu +0.08", "H -0.22"], "one_electron_levels_in_the_gap_eV": {"HSE06": ["0.51: up, empty, 51% on Mo, 44% on Te, 5% on Cu", "0.75: up, empty, 71% on Te, 15% on Mo, 14% on Cu", "1.17: up, empty, 72% on Mo, 27% on Te", "1.51 (×3): up, empty, 63% on Mo, 36% on Te", "0.69: down, empty, 55% on Te, 36% on Mo, 9% on Cu", "0.81 (×2): down, empty, 66% on Mo, 31% on Te", "0.89: down, empty, 48% on Mo, 46% on Te, 6% on Cu"], "r²SCAN+rVV10 with spin–orbit coupling": ["0.17: empty", "0.26: empty", "0.30: empty", "0.37 (×2): empty", "0.45: empty", "0.75: empty"]}, "charge_correction_eV": 2.58, "nearest_atoms": ["Cu 1.69 0.98 -0.17", "H -1.69 -0.98 3.23", "Te -0.75 -0.43 1.94", "Te -0.50 -0.29 -1.35", "Te 3.00 -0.46 -1.80", "Te 1.10 2.83 -1.80", "Te 1.13 2.70 1.62", "Te 2.90 -0.37 1.62", "Te -2.46 -3.50 1.92", "Te -4.26 -0.38 1.92", "Mo 4.78 0.61 -0.08", "Mo 2.92 3.84 -0.08", "Mo -0.72 -2.53 0.15", "Mo -2.55 0.65 0.15", "Mo -0.74 3.81 0.00", "Mo 2.93 -2.55 0.00", "Te 4.66 2.69 -1.85", "Te 4.63 2.68 1.70", "Te 1.16 -3.46 1.86", "Te -2.41 2.73 1.86"], "next_states_found": [{"higher_by_eV": {"HSE06": 0.01}, "net_spin_μB": 0, "structure": "One Cu lies 0.19 Å along the normal and 0.65 Å sideways from a site of Mo, with 5 Te at 2.55 (×4) and 2.76 Å and 2 Mo at 3.12 Å. From it, that site's other neighbours are 1 Te at 3.52 Å. One H lies 1.36 Å beyond the sheet's outer plane of atoms, leaning from its nearest atom, with 1 Te at 1.68 Å. The Cu and the H are 5.18 Å apart. Its moments are opposed (a broken-symmetry state), so this isn't a true gap between multiplets."}, {"higher_by_eV": {"HSE06": 0.25}, "net_spin_μB": 2, "structure": "One Cu lies 0.15 Å along the normal and 0.72 Å sideways from a site of Mo, with 5 Te at 2.54 (×4) and 2.84 Å and 2 Mo at 3.09 Å. From it, that site's other neighbours are 1 Te at 3.92 Å. One H lies 1.77 Å along the normal and 0.83 Å sideways from a site of Mo, with 1 Te at 1.68 Å. The sheet bends by 0.1 Å across the cell. The Cu and the H are 2.50 Å apart."}]}, {"charge": 1, "method": "HSE06", "net_spin_μB": 3, "structure": "One Cu lies 0.19 Å along the normal and 0.65 Å sideways from a site of Mo, with 5 Te at 2.54 (×4) and 2.86 Å and 2 Mo at 3.13 Å. From it, that site's other neighbours are 1 Te at 3.51 Å. One H lies 1.36 Å beyond the sheet's outer plane of atoms, leaning from its nearest atom, with 1 Te at 1.69 Å. The Cu and the H are 5.17 Å apart.", "largest_moments_μB": ["Mo 0.57", "Mo 0.56", "Mo 0.50", "Mo 0.49", "Mo 0.44", "Mo 0.43", "Mo 0.17"], "Bader_charges_e": ["Cu +0.12", "H -0.23"], "one_electron_levels_in_the_gap_eV": {"HSE06": ["0.15: up, filled, 58% on Mo, 38% on Te", "0.87: up, empty, 66% on Te, 20% on Mo, 13% on Cu", "0.99: up, empty, 67% on Mo, 31% on Te", "1.42: up, empty, 54% on Mo, 42% on Te", "1.49: up, empty, 58% on Mo, 40% on Te", "0.88: down, empty, 58% on Te, 31% on Mo, 11% on Cu", "0.92: down, empty, 67% on Mo, 28% on Te, 6% on Cu", "1.06: down, empty, 53% on Mo, 42% on Te, 5% on Cu", "1.10: down, empty, 64% on Mo, 33% on Te"], "r²SCAN+rVV10 with spin–orbit coupling": ["0.08: filled", "0.41 (×2): empty", "0.44: empty", "0.55: empty", "0.59: empty", "0.65: empty", "1.02: empty"]}, "charge_correction_eV": 0.66, "nearest_atoms": ["Cu 1.68 0.97 -0.19", "H -1.68 -0.97 3.22", "Te -0.76 -0.44 1.90", "Te -0.57 -0.33 -1.38", "Te 1.12 2.83 -1.81", "Te 3.01 -0.45 -1.81", "Te 1.14 2.68 1.61", "Te 2.89 -0.36 1.61", "Te -2.48 -3.51 1.92", "Te -4.28 -0.39 1.92", "Mo 4.79 0.64 -0.07", "Mo 2.95 3.84 -0.07", "Mo -0.75 -2.55 0.13", "Mo -2.59 0.62 0.13", "Mo 2.97 -2.52 -0.02", "Mo -0.70 3.84 -0.02", "Te 4.67 2.70 -1.85", "Te 4.65 2.69 1.71", "Te 1.16 -3.43 1.82", "Te -2.39 2.72 1.82"], "next_states_found": [{"higher_by_eV": {"HSE06": 0.03}, "net_spin_μB": 1, "structure": "One Cu lies 0.19 Å along the normal and 0.64 Å sideways from a site of Mo, with 5 Te at 2.54 (×4) and 2.84 Å and 2 Mo at 3.15 Å. From it, that site's other neighbours are 1 Te at 3.51 Å. One H lies 1.35 Å beyond the sheet's outer plane of atoms, leaning from its nearest atom, with 1 Te at 1.69 Å. The Cu and the H are 5.16 Å apart. Its moments are opposed (a broken-symmetry state), so this isn't a true gap between multiplets."}]}, {"charge": 0, "method": "HSE06", "net_spin_μB": 0, "structure": "One Cu lies 0.19 Å along the normal and 0.69 Å sideways from a site of Mo, with 5 Te at 2.54 (×4) and 2.84 Å and 2 Mo at 3.08 Å. From it, that site's other neighbours are 1 Te at 3.56 Å. One H lies 1.38 Å beyond the sheet's outer plane of atoms, leaning from its nearest atom, with 1 Te at 1.69 Å. The Cu and the H are 5.21 Å apart.", "largest_moments_μB": ["Mo 0.79", "Mo -0.79", "Mo -0.75", "Mo 0.75", "Mo 0.44", "Mo -0.44", "Mo 0.15"], "Bader_charges_e": ["Cu +0.10", "H -0.25"], "one_electron_levels_in_the_gap_eV": {"HSE06": ["0.01: up, filled, 67% on Mo, 31% on Te", "0.15: up, filled, 67% on Mo, 31% on Te", "0.92: up, empty, 67% on Te, 19% on Mo, 13% on Cu", "1.02: up, empty, 59% on Mo, 37% on Te", "1.36: up, empty, 61% on Mo, 36% on Te", "0.01: down, filled, 67% on Mo, 31% on Te", "0.15: down, filled, 67% on Mo, 31% on Te", "0.92: down, empty, 67% on Te, 19% on Mo, 13% on Cu", "1.02: down, empty, 59% on Mo, 37% on Te", "1.36: down, empty, 61% on Mo, 36% on Te"], "r²SCAN+rVV10 with spin–orbit coupling": ["0.00: filled", "0.08: filled", "0.12 (×2): filled", "0.49: empty", "0.54 (×2): empty", "0.59: empty", "0.95: empty"]}, "nearest_atoms": ["Cu 1.69 0.98 -0.18", "H -1.69 -0.98 3.26", "Te -0.80 -0.46 1.92", "Te -0.55 -0.32 -1.34", "Te 1.10 2.67 1.61", "Te 2.86 -0.38 1.61", "Te 1.07 2.82 -1.81", "Te 2.98 -0.48 -1.81", "Te -2.54 -3.53 1.95", "Te -4.33 -0.43 1.95", "Mo 2.92 3.80 -0.08", "Mo 4.75 0.62 -0.08", "Mo -0.88 -2.56 0.15", "Mo -2.66 0.52 0.15", "Mo -0.68 3.89 -0.01", "Mo 3.03 -2.53 -0.01", "Te 4.64 2.68 -1.86", "Te 4.62 2.67 1.71", "Te 1.13 -3.41 1.79", "Te -2.39 2.68 1.79"], "next_states_found": [{"higher_by_eV": {"HSE06": 0.02}, "net_spin_μB": 2, "structure": "One Cu lies 0.17 Å along the normal and 0.71 Å sideways from a site of Mo, with 5 Te at 2.52 (×4) and 2.92 Å and 2 Mo at 3.09 Å. From it, that site's other neighbours are 1 Te at 3.55 Å. One H lies 1.36 Å beyond the sheet's outer plane of atoms, leaning from its nearest atom, with 1 Te at 1.69 Å. The Cu and the H are 5.21 Å apart. Its moments are opposed (a broken-symmetry state), so this isn't a true gap between multiplets."}, {"higher_by_eV": {"HSE06": 0.06}, "net_spin_μB": 4, "structure": "One Cu lies 0.19 Å along the normal and 0.68 Å sideways from a site of Mo, with 5 Te at 2.59 (×2), 2.62 (×2) and 2.77 Å and 2 Mo at 3.04 Å. From it, that site's other neighbours are 1 Te at 3.53 Å. One H lies 1.35 Å beyond the sheet's outer plane of atoms, leaning from its nearest atom, with 1 Te at 1.69 Å. The Cu and the H are 5.19 Å apart."}]}, {"charge": -1, "method": "HSE06", "net_spin_μB": 1, "structure": "One Cu lies 0.18 Å along the normal and 0.79 Å sideways from a site of Mo, with 5 Te at 2.51 (×4) and 2.95 Å and 2 Mo at 3.02 and 3.04 Å. From it, that site's other neighbours are 1 Te at 3.60 Å. One H lies 1.35 Å beyond the sheet's outer plane of atoms, leaning from its nearest atom, with 1 Te at 1.69 Å. The Cu and the H are 5.24 Å apart.", "largest_moments_μB": ["Mo 0.78", "Mo 0.77", "Mo -0.63", "Mo -0.58", "Mo 0.40", "Te 0.20", "Mo -0.17"], "Bader_charges_e": ["Cu +0.10", "H -0.26"], "one_electron_levels_in_the_gap_eV": {"HSE06": ["0.12: up, filled, 67% on Mo, 32% on Te", "0.21: up, filled, 65% on Mo, 33% on Te", "0.34: up, filled, 60% on Mo, 34% on Te, 6% on Cu", "1.07: up, empty, 69% on Te, 16% on Mo, 14% on Cu", "0.14: down, filled, 71% on Mo, 29% on Te", "0.27: down, filled, 67% on Mo, 28% on Te, 5% on Cu", "1.11 (×2): down, empty, 57% on Te, 32% on Mo, 10% on Cu"], "r²SCAN+rVV10 with spin–orbit coupling": ["0.14 (×2): filled", "0.19 (×2): filled", "0.28: filled", "0.65 (×2): empty", "0.71: empty"]}, "charge_correction_eV": 0.62, "nearest_atoms": ["Cu 1.73 1.00 -0.18", "H -1.73 -1.00 3.21", "Te -0.82 -0.47 1.89", "Te -0.61 -0.35 -1.37", "Te 1.07 2.63 1.60", "Te 2.93 -0.49 -1.81", "Te 2.82 -0.40 1.61", "Te 1.04 2.79 -1.82", "Te -4.36 -0.46 1.91", "Te -2.58 -3.55 1.91", "Mo 4.72 0.60 -0.08", "Mo 2.88 3.81 -0.07", "Mo -2.66 0.53 0.12", "Mo -0.88 -2.57 0.12", "Te 4.60 2.66 -1.84", "Mo -0.76 3.84 -0.01", "Mo 2.94 -2.58 -0.01", "Te 4.58 2.64 1.70", "Te -2.45 2.66 1.80", "Te 1.07 -3.45 1.80"], "next_states_found": [{"higher_by_eV": {"HSE06": 0.12}, "net_spin_μB": 3, "structure": "One Cu lies 0.17 Å along the normal and 0.73 Å sideways from a site of Mo, with 5 Te at 2.52 (×4) and 2.92 Å and 2 Mo at 3.05 Å. From it, that site's other neighbours are 1 Te at 3.59 Å. One H lies 1.39 Å beyond the sheet's outer plane of atoms, leaning from its nearest atom, with 1 Te at 1.70 Å. The Cu and the H are 5.23 Å apart. Its moments are opposed (a broken-symmetry state), so this isn't a true gap between multiplets."}, {"higher_by_eV": {"HSE06": 0.17}, "net_spin_μB": 5, "structure": "One Cu lies 0.18 Å along the normal and 0.71 Å sideways from a site of Mo, with 5 Te at 2.59 (×2), 2.61 (×2) and 2.80 Å and 2 Mo at 3.05 Å. From it, that site's other neighbours are 1 Te at 3.57 Å. One H lies 1.39 Å beyond the sheet's outer plane of atoms, leaning from its nearest atom, with 1 Te at 1.70 Å. The Cu and the H are 5.23 Å apart."}]}, {"charge": -2, "method": "HSE06", "net_spin_μB": 2, "structure": "One Cu lies 0.17 Å along the normal and 0.80 Å sideways from a site of Mo, with 5 Te at 2.57 (×2), 2.59 (×2) and 2.87 Å and 2 Mo at 2.99 Å. From it, that site's other neighbours are 1 Te at 3.57 Å. One H lies 1.35 Å beyond the sheet's outer plane of atoms, leaning from its nearest atom, with 1 Te at 1.70 Å. The Cu and the H are 5.23 Å apart.", "largest_moments_μB": ["Mo 0.77", "Mo 0.77", "Mo -0.66", "Mo -0.66", "Cu 0.26", "Mo 0.21", "Mo 0.20"], "Bader_charges_e": ["Cu +0.17", "H -0.28"], "one_electron_levels_in_the_gap_eV": {"HSE06": ["0.21: up, filled, 65% on Mo, 34% on Te", "0.30: up, filled, 61% on Mo, 36% on Te", "0.48: up, filled, 58% on Mo, 35% on Te, 7% on Cu", "0.62: up, filled, 70% on Te, 20% on Mo, 11% on Cu", "0.16: down, filled, 70% on Mo, 29% on Te", "0.40: down, filled, 64% on Mo, 30% on Te, 6% on Cu", "1.27: down, empty, 53% on Mo, 42% on Te, 5% on Cu", "1.50: down, empty, 65% on Te, 18% on Mo, 17% on Cu"], "r²SCAN+rVV10 with spin–orbit coupling": ["0.21 (×2): filled", "0.27: filled", "0.32: filled", "0.39: filled", "0.58: filled", "0.83: empty", "1.00: empty"]}, "charge_correction_eV": 2.58, "nearest_atoms": ["Cu 1.73 1.00 -0.16", "H -1.73 -1.00 3.22", "Te -0.80 -0.46 1.90", "Te -0.54 -0.31 -1.33", "Te 1.01 2.81 -1.84", "Te 2.93 -0.53 -1.84", "Te 2.84 -0.45 1.68", "Te 1.03 2.68 1.68", "Te -2.58 -3.54 1.92", "Te -4.36 -0.46 1.92", "Mo 4.69 0.56 -0.07", "Mo 2.83 3.78 -0.07", "Mo -0.88 -2.56 0.14", "Mo -2.66 0.52 0.14", "Te 4.55 2.63 -1.82", "Mo 2.95 -2.59 -0.01", "Mo -0.77 3.85 -0.01", "Te 4.53 2.62 1.70", "Te 1.08 -3.45 1.80", "Te -2.45 2.66 1.80"], "next_states_found": [{"higher_by_eV": {"HSE06": 0.04}, "net_spin_μB": 0, "structure": "One Cu lies 0.19 Å along the normal and 0.85 Å sideways from a site of Mo, with 5 Te at 2.58 (×4) and 2.89 Å and 2 Mo at 2.97 Å. From it, that site's other neighbours are 1 Te at 3.63 Å. One H lies 1.36 Å beyond the sheet's outer plane of atoms, leaning from its nearest atom, with 1 Te at 1.70 Å. The Cu and the H are 5.29 Å apart. Its moments are opposed (a broken-symmetry state), so this isn't a true gap between multiplets."}, {"higher_by_eV": {"HSE06": 0.28}, "net_spin_μB": 0, "structure": "One Cu lies 0.22 Å along the normal and 0.80 Å sideways from a site of Mo, with 5 Te at 2.51 (×4) and 2.98 Å and 2 Mo at 3.01 Å. From it, that site's other neighbours are 1 Te at 3.58 Å. One H lies 1.32 Å beyond the sheet's outer plane of atoms, leaning from its nearest atom, with 1 Te at 1.70 Å. The Cu and the H are 5.23 Å apart."}]}], "lowest_neutral_shapes_of_the_search": [{"method": "r²SCAN+rVV10, roughly, in the small cell", "above_the_lowest_eV": 0.0, "net_spin_μB": 2, "structure": "One Cu lies 0.16 Å along the normal and 0.84 Å sideways from a site of Mo, with 5 Te at 2.52 (×4) and 3.03 Å and 2 Mo at 2.98 Å. From it, that site's other neighbours are 1 Te at 3.62 Å. One H lies 1.36 Å beyond the sheet's outer plane of atoms, leaning from its nearest atom, with 1 Te at 1.70 Å. The Cu and the H are 5.26 Å apart."}, {"method": "r²SCAN+rVV10, roughly, in the small cell", "above_the_lowest_eV": 0.49, "net_spin_μB": 2, "structure": "One Cu lies 0.21 Å along the normal and 0.74 Å sideways from a site of Mo, with 5 Te at 2.54 (×2), 2.55, 2.57 and 2.84 Å and 2 Mo at 3.05 and 3.12 Å. From it, that site's other neighbours are 1 Te at 3.94 Å. One H lies 1.72 Å along the normal and 0.81 Å sideways from a site of Mo, with 1 Te at 1.68 Å. The Cu and the H are 2.50 Å apart."}, {"method": "r²SCAN+rVV10, roughly, in the small cell", "above_the_lowest_eV": 0.58, "net_spin_μB": 0, "structure": "One Cu lies 0.23 Å along the normal and 0.81 Å sideways from a site of Mo, with 5 Te at 2.51, 2.54, 2.58, 2.62 and 2.84 Å and 2 Mo at 2.94 and 3.06 Å. From it, that site's other neighbours are 1 Te at 3.97 Å. One H lies 1.76 Å along the normal and 0.81 Å sideways from a site of Mo, with 1 Te at 1.70 Å. The Cu and the H are 2.57 Å apart."}, {"method": "r²SCAN+rVV10, roughly, in the small cell", "above_the_lowest_eV": 0.94, "net_spin_μB": 0, "structure": "One Cu lies 0.24 Å along the normal and 0.94 Å sideways from a site of Mo, with 5 Te at 2.51 (×2), 2.55 (×2) and 2.80 Å and 2 Mo at 2.91 Å. From it, that site's other neighbours are 1 Te at 3.94 Å. One H lies 1.73 Å from the sheet's middle plane, leaning from its nearest atom, with 1 Mo at 1.72 Å. The Cu and the H are 4.60 Å apart."}], "run_times": ["r²SCAN+rVV10 single point in our DFT code (36 atoms): 14 s on 4 vCPUs (AMD EPYC).", "r²SCAN+rVV10 rough relaxations of the search, up to eight in turn, in our DFT code, 22 runs (37 atoms): 78 to 1,441 s each on 4 vCPUs (AMD EPYC 9755).", "relaxations with a learned potential, and not DFT (37 atoms): 8 s on one shared H100.", "r²SCAN+rVV10 single point in our DFT code, 7 runs (108 to 109 atoms): 46 to 508 s each on 16 vCPUs (AMD EPYC, AMD EPYC 9755).", "r²SCAN+rVV10 relaxation in our DFT code, 20 runs (109 atoms): 187 to 758 s each on 16 vCPUs (AMD EPYC 9755, Intel Xeon 6975P-C).", "HSE06 single point in our DFT code (108 atoms): 408 s on 16 vCPUs (AMD EPYC).", "HSE06 relaxation in our DFT code, 22 runs (109 atoms): 20 to 110 s each on one H100.", "HSE06 search for a lower electronic state in our DFT code, 5 runs (109 atoms): 81 to 121 s each on one H100.", "r²SCAN+rVV10 search for a lower electronic state in our DFT code, 4 runs (109 atoms): 954 to 1,159 s each on 16 vCPUs (AMD EPYC 9755, Intel Xeon 6975P-C).", "r²SCAN+rVV10 search for a lower electronic state in our DFT code, in which at least one calculation stopped for want of memory, 3 runs (109 atoms): 516 to 658 s each on 16 vCPUs (AMD EPYC 9755).", "r²SCAN+rVV10 search for a lower electronic state in our DFT code, 3 runs (109 atoms): 69 to 94 s each on one H100.", "screened hybrid single point in our DFT code (108 atoms): 43 s on one H200.", "screened hybrid single point with a search for a lower electronic state in our DFT code, 5 runs (109 atoms): 174 to 216 s each on one H100.", "rev-vdW-DF2 single point in our DFT code (108 atoms): 52 s on 16 vCPUs (AMD EPYC).", "rev-vdW-DF2 relaxation with a search for a lower electronic state in our DFT code, 5 runs (109 atoms): 498 to 857 s each on 16 vCPUs (AMD EPYC 9755, Intel Xeon 6975P-C).", "r²SCAN+rVV10 spin–orbit single point in our DFT code (108 atoms): 17 s on one H100.", "r²SCAN+rVV10 spin–orbit single point with a search for a lower electronic state in our DFT code, 5 runs (109 atoms): 77 to 201 s each on one H100."]}